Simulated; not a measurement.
{"formula": "CaClF", "space_group": "P4/nmm", "property": "lattice thermal conductivity", "of": {"temperature_K": 600}, "method": {"name": "the phonons' Boltzmann equation with three-phonon, four-phonon and isotope scattering, and wave-like tunnelling between branches, on forces from r²SCAN", "program": "The DFT code, phono3py 4.13 and FourPhonon 1.3, with our own scripts for the force constants", "known_error": "In our test of r²SCAN near 300 K on 7 crystals with such strongly damped phonons, it was typically a factor of 1.4 from the measured value, and mostly too low."}, "notes": ["The conductivity is a mean over directions, for the perfect lattice as it is at 0 K, whether or not that survives to this temperature.", "The force constants were fitted to the forces in 108 randomly displaced supercells, with Born charges found by perturbation theory with r²SCAN.", "The strongest bonds set the cubic forces' share, which says little of a loosely held atom.", "The carriers' medians are weighted by the heat that each mode carries, and that of the free path needn't be the product of the other two. These medians follow whichever modes still carry the heat, so more scattering can raise them.", "The carriers' speed along a direction is only its part that way, and the figures that name no direction are of the mean.", "Branches are counted from the lowest at each wavevector.", "The phonons' mesh has 2,025 wavevectors, and a listed mode's share of the heat is that of all its equivalent wavevectors together. The modes nearest Γ also stand for the longer waves that the mesh misses, so their shares, and those of the lowest frequencies, depend on the mesh. The four-phonon rates are sampled at random, so the lifetime and share of a mode that is scattered mostly that way can be far off.", "Tunnelling between branches is in the conductivity, and is left out of the shares of the heat and of the medians.", "Wavevectors q are in the reciprocal axes of the conventional cell.", "The remaining notes are on the crystal's structure and ground state.", "The gap of a halide in r²SCAN is typically 25 to 35% too narrow, by our tests."], "caution": "Some of these results are doubtful; see the notes after them.", "structure": {"origin_choice": 2, "cell": {"a": 3.867, "c": 6.871}, "sites": [["Ca", "2c", 0.25, 0.25, 0.1932], ["Cl", "2c", 0.25, 0.25, 0.6465], ["F", "2a", 0.75, 0.25, 0]], "relaxed_in": "r²SCAN", "starting_structure": "a measured one from the Crystallography Open Database"}, "values": {"conductivity_W_per_m_K": 1.9, "conductivity_by_axis_W_per_m_K": {"a": 2.2, "b": 2.2, "c": 1.1}, "isotopically_pure_conductivity_W_per_m_K": 1.9, "conductivity_in_100_nm_grains_W_per_m_K": 1.8, "conductivity_by_axis_within_one_100_nm_grain_W_per_m_K": {"a": 2.1, "b": 2.1, "c": 1.1}, "frequency_below_which_heat_is_carried_in_100_nm_grains_cm-1": {"50%": 109, "90%": 276}, "percent_of_heat_by_the_lowest_three_branches_in_100_nm_grains": 59, "lattice_thermal_diffusivity_mm2_per_s": 0.79, "isochoric_heat_capacity_MJ_per_m3_K": 2.36, "heat_carriers": {"median_free_path_nm": 2.1, "median_speed_km_per_s": 2.9, "median_lifetime_ps": 0.77, "percent_of_heat_capacity_that_carries_half_the_heat": 5.2}, "heat_carriers_along_the_best_direction": {"median_speed_km_per_s": 2.2, "median_lifetime_ps": 0.74, "percent_of_heat_capacity_that_carries_half_the_heat": 3.6}, "heat_carriers_along_the_worst_direction": {"median_speed_km_per_s": 1.8, "median_lifetime_ps": 0.99, "percent_of_heat_capacity_that_carries_half_the_heat": 1.8}, "frequency_below_which_heat_is_carried_cm-1": {"50%": 104, "90%": 269}, "percent_of_heat_by_frequency_cm-1": {"0 to 50": 20, "50 to 100": 27, "100 to 150": 20, "150 to 200": 12, "200 to 250": 7, "250 to 300": 7, "300 to 350": 4, "over 350": 2}, "percent_of_heat_by_branch": {"1": 20, "2": 20, "3": 21, "4": 3, "5": 4, "6": 3, "7 to 18": 29}, "modes_that_carry_the_most_heat": [{"branch": 3, "at": "q = (1/15, 0, 0)", "equivalent_wavevectors": 4, "frequency_cm-1": 34, "speed_km_per_s": 5.9, "lifetime_ps": 8.5, "percent_of_heat": 3.0}, {"branch": 3, "at": "q = (1/15, 0, 1/9)", "equivalent_wavevectors": 8, "frequency_cm-1": 45, "speed_km_per_s": 5.7, "lifetime_ps": 3.1, "percent_of_heat": 1.7}, {"branch": 2, "at": "q = (1/15, 0, 0)", "equivalent_wavevectors": 4, "frequency_cm-1": 20, "speed_km_per_s": 3.5, "lifetime_ps": 9.7, "percent_of_heat": 1.2}, {"branch": 3, "at": "q = (1/15, 1/15, 1/9)", "equivalent_wavevectors": 8, "frequency_cm-1": 57, "speed_km_per_s": 5.7, "lifetime_ps": 2.4, "percent_of_heat": 1.1}, {"branch": 1, "at": "q = (1/15, 0, 0)", "equivalent_wavevectors": 4, "frequency_cm-1": 20, "speed_km_per_s": 3.5, "lifetime_ps": 8.9, "percent_of_heat": 1.1}, {"branch": 3, "at": "q = (2/15, 1/15, 1/9)", "equivalent_wavevectors": 16, "frequency_cm-1": 81, "speed_km_per_s": 5.4, "lifetime_ps": 1.5, "percent_of_heat": 1.1}, {"branch": 1, "at": "q = (1/15, 0, 1/9)", "equivalent_wavevectors": 8, "frequency_cm-1": 19, "speed_km_per_s": 2.5, "lifetime_ps": 9.7, "percent_of_heat": 1.1}, {"branch": 2, "at": "q = (1/15, 0, 1/9)", "equivalent_wavevectors": 8, "frequency_cm-1": 27, "speed_km_per_s": 3.4, "lifetime_ps": 5.3, "percent_of_heat": 1.0}], "heat_capacity_weighted_anharmonic_linewidth_percent_of_frequency": 6.5, "cubic_forces_at_classical_thermal_displacements_percent_of_harmonic": 23, "four_phonon_percent_of_heat_carrying_phonons_scattering": 22, "tunnelling_percent_of_conductivity": 19}, "ground_state": {"method": "r²SCAN", "program": "dft", "energy_above_hull_meV_per_atom": 0, "magnetic_order": "none"}, "notes_on_the_results": {"notes": ["The conductivity would be 27% higher without four-phonon scattering, and 1% lower in the relaxation-time approximation.", "Our own correction for the longest sound waves, which phono3py's mesh samples poorly, gives 5% of the conductivity.", "The grains' walls are taken to scatter every phonon. The conductivity in grains includes 0.36 W/(m K) of tunnelling, which was calculated again with the walls' scattering added to the modes' widths. The values by axis within one grain include tunnelling.", "Tunnelling isn't calculated again for the mean values without four-phonon scattering and with one isotope of each element, but is held at 0.36 W/(m K).", "By the fitted force constants, the lowest optical mode at Γ is 145 cm⁻¹, moving the atoms mostly perpendicular to c, with 62% of its kinetic energy on Cl, 27% on Ca and 10% on F; and the lowest mode of the waves that double the cell, at Z, is 68 cm⁻¹, moving the atoms mostly perpendicular to c, with 61% of its kinetic energy on Ca, 28% on F and 11% on Cl. A mode can be low because its atoms are heavy, so these shares needn't show which atom is held most loosely.", "At 600 K its phonons are strongly damped. Heat then also shifts their frequencies, which is left out, and can change the value by a third or more.", "A separate calculation of its harmonic spectrum, by frozen waves, found no imaginary mode at its own wavevectors."]}, "run_times": {"this_property": ["Drawing of randomly displaced supercells: 1 s on 4 vCPUs (Intel Xeon).", "r²SCAN single point, 112 runs: from 6 s (18 atoms, 12 k-points) to 19 s (30 atoms, 12 k-points) on 4 vCPUs (AMD EPYC), summing to 20 min.", "r²SCAN DFPT permittivity and Born charges with their ground state (6 atoms, 100 k-points, further k-points of its own for the field's response): 12 s on 4 vCPUs (AMD EPYC).", "phono3py and FourPhonon, phonon Boltzmann transport with three-phonon scattering and randomly sampled four-phonon processes, after a fit of force constants to given forces (6 atoms, 2,025 three-phonon q-points): 3.7 min on 16 vCPUs (AMD EPYC).", "Together these used 2.3 vCPU-hours."]}}